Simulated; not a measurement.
{"formula": "Na2Ca2NpO6", "space_group": "C2/m", "property": "magnetic ground state among collinear orders", "method": {"name": "r²SCAN", "program": "dft", "known_error": "On compounds of Ce, Yb and the actinides in our tests, it told rightly whether a magnet has a net moment or is an antiferromagnet in 29 of 41, and gave moments to 30 of 43 that have no magnetic order."}, "notes": ["The moments are spins alone, and a site's is that within a sphere whose radius is about 0.4 of its atom's shortest bond.", "A label such as O1 counts that element's sites, in the structure's order.", "The values with spin–orbit coupling rest on a further run, with no atom moved and the spins started along c. All the others leave it out. A small change in an actinide's spin doesn't show that the coupling matters little.", "A partly filled 5f shell has several states in r²SCAN, and a calculation can end in one that is up to 0.1 eV per atom above the lowest, with another gap and another ranking of the magnetic orders.", "The moments on neptunium are the spins alone, without the orbital moment, which opposes the spin and is usually as large or larger. The real moments on neptunium, and their order, may be quite different, or they may vanish.", "r²SCAN puts the filled 5f levels of neptunium too high and the empty ones too low, so the real gap may be much wider than r²SCAN's, as it was by 1.5 to 2 eV in our tests of three dioxides.", "With spin–orbit coupling a gap in r²SCAN is usually too narrow, so it needn't be nearer the real one than the gap without."], "caution": "Some of these results are doubtful; see the notes after them.", "structure": {"cell": {"a": 5.977, "b": 10.048, "c": 5.806, "beta": 109.86}, "sites": [["Na", "4g", 0, 0.1703, 0], ["Ca", "4h", 0, 0.3375, 0.5], ["Np", "2c", 0, 0, 0.5], ["O", "4i", 0.2196, 0, 0.2962], ["O", "8j", 0.21, 0.1552, 0.7032]], "relaxed_in": "r²SCAN", "starting_structure": "a calculated one from the Alexandria database"}, "values": {"magnetic_order": "ferromagnetic", "kind_of_order_is_decided_in_this_method": false, "net_moment_μB_per_formula_unit": 1.0, "magnetisation_T": 0.071, "site_moments_μB": {"Np": 1.01, "O1": -0.04, "O2": -0.04}, "with_spin_orbit": {"sizes_of_spin_moments_μB": {"Np": 0.94}, "net_spin_moment_μB_per_formula_unit": 0.95}, "without_it_on_the_same_k_points": {"sizes_of_spin_moments_μB": {"Np": 1.01}, "net_spin_moment_μB_per_formula_unit": 1.0}, "list_of_orders": [{"order": "parallel spins", "energy_meV_per_magnetic_atom": 0}, {"order": "spins opposed in all of the Np–Np pairs at 5.81 Å and none at 5.85 Å", "energy_meV_per_magnetic_atom": 0.1}, {"order": "spins opposed in none of the Np–Np pairs at 5.81 Å and half at 5.85 Å", "energy_meV_per_magnetic_atom": 0.3}, {"order": "spins opposed in none of the Np–Np pairs at 5.81 Å and all at 5.85 Å", "energy_meV_per_magnetic_atom": 0.3}]}, "ground_state": {"method": "r²SCAN", "program": "dft", "energy_above_hull_meV_per_atom": 57}, "notes_on_the_results": {"notes": ["By their coarse meshes of k-points, the list's energies can be several meV off.", "The lowest orders that were compared lie within 1 meV per magnetic atom of each other, so in this method the crystal would order only below about 10 K, if at all, unless other pairs of spins couple more strongly.", "The magnetic order is undecided, since the lowest states are too close to rank with confidence. One of them has opposed spins and no net moment, and the values are for another.", "This is the lowest state found from seven collinear starts. The list's distances and energies, per Np, are from rougher runs with fewer k-points, on the structure relaxed from parallel spins. With the full k-points, and relaxed only where that promised a gain, the best other state lies 0.1 meV per Np higher. The list leaves out further states, from +0.4 up."]}}